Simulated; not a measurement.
{"formula": "Sr5Al9", "space_group": "R-3m", "property": "surface energy and work function", "of": {"face": "(1 0 -1 1)", "terminations": ["Sr, with Al at 0.21 Å beneath it as cut", "Sr, with Sr at 0.92 Å and Al at 1.13 Å beneath it as cut"]}, "method": {"name": "r²SCAN on a slab", "program": "dft", "known_error": "In our r²SCAN tests, work functions were 0.2 eV too low on average and up to 0.7 (37 faces of 16 crystals), and five elements' mean surface energies within 21% of measurement; compounds' are untested."}, "notes": ["The surface stress is rough: in our test on one face of a metal, it went from 0.8 to 1.9 N/m with the mesh and the thickness.", "The cut breaks 28.5 Sr–Al (3.36 to 3.96 Å), 7.1 Sr–Sr (3.58 to 3.83 Å) and 5.7 Al–Al (2.87 Å) bonds per nm², for the two new faces together.", "The slab's two sides differ, so its energy and stress are their means, and any pair of numbers is in the order of the terminations.", "The slab is bare and stoichiometric. A learned potential (PET-OMat) chose its cut and starting positions, from which r²SCAN relaxed it, with its middle held. A reconstruction may have been missed, and no other thickness was tried."], "structure": {"cell": {"a": 5.861, "c": 35.612}, "sites": [["Sr", "3a", 0, 0, 0], ["Sr", "6c", 0, 0, 0.1832], ["Sr", "6c", 0, 0, 0.283], ["Al", "3b", 0, 0, 0.5], ["Al", "6c", 0, 0, 0.3764], ["Al", "18h", 0.1632, 0.8368, 0.1011]], "relaxed_in": "r²SCAN", "starting_structure": "a measured one from the Crystallography Open Database", "slab": {"atoms": 42, "thickness_A": 15.1, "surface_cell": {"a": 5.86, "b": 12.34, "gamma": 103.7}}}, "values": {"mean_surface_energy_J_per_m2": 0.76, "work_function_eV": [2.89, 2.39], "mean_tensile_surface_stress_averaged_over_directions_N_per_m": 0.6, "outer_atoms_move_out_from_slab_middle_A": [{"Sr": 0.2}, {"Sr": -0.2}]}, "ground_state": {"method": "r²SCAN", "program": "dft", "energy_above_hull_meV_per_atom": 0, "magnetic_order": "none"}, "notes_on_the_results": {"notes": ["Another cut of this face gives 0.75 J/m²."]}, "run_times": {"this_property": ["The learned potential PET-OMat, first guess at the structure, which DFT may not use (14 atoms): 13 s on 4 vCPUs (AMD EPYC).", "The learned potential PET-OMat, screening and relaxations of candidate slabs, 3 runs (at most 112 atoms): from 2.6 min (1 face) to 7.9 min (12 faces) on 16 vCPUs (AMD EPYC), summing to 13 min.", "r²SCAN relaxation in a fixed cell (14 atoms, 49 k-points, cell with vacuum, 4 steps): 38 s on 4 vCPUs (Intel Xeon 6975P-C).", "r²SCAN relaxation in a fixed cell (28 atoms, 28 k-points, cell with vacuum, 5 steps): 3 s on one H100 GPU.", "r²SCAN relaxation in a fixed cell, 4 runs (cell with vacuum): from 40 s (42 atoms, 21 k-points, 5 steps) to 91 s (42 atoms, 21 k-points, 6 steps) on 16 vCPUs, summing to 4.9 min.", "r²SCAN single point, 3 runs: from 16 s (14 atoms, 100 k-points, cell with vacuum) to 2.7 min (28 atoms, 60 k-points, cell with vacuum) on 4 vCPUs (Intel Xeon 6975P-C), summing to 3.9 min.", "r²SCAN single point, 8 runs: from 24 s (14 atoms, 650 k-points) to 3.3 min (84 atoms, 25 k-points, cell with vacuum) on 16 vCPUs, summing to 7.8 min.", "Together these used 7.2 vCPU-hours and 3 s of an H100.", "These runs were for 6 cuts of its faces together."]}}